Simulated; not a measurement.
{"formula": "SrMn(CO3)2", "space_group": "R-3", "property": "surface energy and band edges", "of": {"face": "(0 1 -1 2)", "termination": "half a plane of O, with C at 1.08 Å, O at 1.24 Å, half a plane of O at 1.96 Å and SrMn at 2.94 Å beneath it as cut"}, "method": {"name": "r²SCAN+U (U = 1.7 eV on Mn) on a slab, with HSE06 for the band edges that are marked so", "program": "dft", "known_error": "Magnets with a gap are untested, and on ten faces of other crystals ionisation energies were on average 0.8 eV too low in r²SCAN and 0.4 eV off in HSE06, and up to 1.7 and 1.1 too low. No slab in those tests had a U."}, "notes": ["The slab was started in the crystal's magnetic order, and no other was tried at the face.", "The band edges are the crystal's own, and leave out the face's states in the gap.", "The moments are sizes, for each element's outermost atoms, however deep those lie. Each is within a sphere whose radius is about 0.4 of its atom's shortest bond, so a change in that bond at the face changes the value by that alone.", "The cut isn't flat, but goes round some atoms.", "The cut breaks 12.7 Sr–O (2.54 Å) and 6.3 Mn–O (2.18 Å) bonds per nm², for the two new faces together.", "With a U, the d or f electrons at a face may have several states, and no other was sought.", "The slab is bare and stoichiometric. A learned potential (PET-OMat) chose its cut and starting positions, from which r²SCAN+U relaxed it, with its middle held. A reconstruction may have been missed.", "The remaining notes are on the crystal's structure and ground state.", "In our tests on oxides of divalent Mn or Ni, the gap in r²SCAN with a U was mostly too narrow, by up to 1.8 eV.", "r²SCAN+U can choose the wrong magnetic order, or give one to a crystal that really has none."], "caution": "Some of these results are doubtful; see the notes after them.", "structure": {"cell": {"a": 4.991, "c": 16.884}, "sites": [["Sr", "3a", 0, 0, 0], ["Mn", "3b", 0, 0, 0.5], ["C", "6c", 0, 0, 0.2423], ["O", "18f", 0.0448, 0.2771, 0.2436]], "relaxed_in": "r²SCAN+U (U = 1.7 eV on Mn)", "starting_structure": "a calculated one from the Alexandria database", "slab": {"atoms": 100, "thickness_A": 19.2, "surface_cell": {"a": 6.32, "b": 9.98, "gamma": 90.0}}}, "values": {"surface_energy_J_per_m2": 0.58, "ionisation_energy_eV": 6.47, "electron_affinity_eV": 2.07, "ionisation_energy_hse06_eV": 7.18, "electron_affinity_hse06_eV": 1.73, "gap_at_face_eV": 4.29, "filled_surface_states_above_valence_top_eV": 0.1, "tensile_surface_stress_averaged_over_directions_N_per_m": 0.4, "outer_atoms_move_out_from_slab_middle_A": {"O": -1.76}, "moment_within_spheres_of_topmost_atoms_μB": {"Mn": 4.17}, "their_moment_within_spheres_in_the_crystal_μB": {"Mn": 4.29}}, "ground_state": {"method": "r²SCAN+U", "program": "dft", "energy_above_hull_meV_per_atom": 19, "magnetic_order": "antiferromagnetic"}, "notes_on_the_results": {"notes": ["Relaxing moves O atoms by up to 2.2 Å, so the values are of a face that has rearranged, and may no longer end as it was cut."]}, "run_times": {"this_property": ["The learned potential PET-OMat, first guess at the structure, which DFT may not use (20 atoms): 14 s on 4 vCPUs (AMD EPYC).", "The learned potential PET-OMat, screening and relaxations of candidate slabs, 4 runs: from 2.4 min (at most 96 atoms, 1 face) to 11 min (at most 200 atoms, 5 faces) on 16 vCPUs (Intel Xeon), summing to 25 min.", "r²SCAN+U relaxation in a fixed cell, 8 runs (spin-polarised, cell with vacuum): from 46 s (40 atoms, 8 k-points, 6 steps) to 4.0 min (120 atoms, 4 k-points, 22 steps) on 16 vCPUs (AMD EPYC), summing to 15 min.", "r²SCAN+U single point, 14 runs (spin-polarised): from 8 s (20 atoms, 72 k-points) to 93 s (100 atoms, 12 k-points, cell with vacuum) on 16 vCPUs (AMD EPYC), summing to 9.4 min.", "r²SCAN+U single point with band energies, 5 runs (spin-polarised): from 8 s (20 atoms, 40 k-points, bands at 1 k-point) to 3.6 min (100 atoms, 12 k-points, bands at 17 k-points, cell with vacuum) on 16 vCPUs (AMD EPYC), summing to 12 min.", "r²SCAN+U single point with band energies (20 atoms, 24 k-points, bands at 1 k-point, spin-polarised): 11 s on 4 vCPUs (AMD EPYC).", "HSE06 single point with band energies (20 atoms, 24 k-points, bands at 3 k-points, spin-polarised): 32 s on 16 vCPUs (AMD EPYC).", "HSE06 single point, 3 runs (spin-polarised, cell with vacuum): from 1.7 min (40 atoms, 6 k-points) to 3.6 min (80 atoms, 4 k-points) on 16 vCPUs (AMD EPYC), summing to 7.6 min.", "Together these used 18 vCPU-hours.", "These runs were for 4 cuts of its faces together."]}}